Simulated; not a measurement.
{"formula": "Rb2SiTeSe2", "space_group": "C2/m", "property": "relaxed structure and formation energy", "method": {"name": "r²SCAN+rVV10", "program": "dft"}, "notes": ["A learned potential took the relaxation's first steps, and DFT finished it. No distortion of lower symmetry was looked for, except any that an order of spins or orbitals brings, so the crystal may be unstable against one.", "The values with spin–orbit coupling rest on a further run, with no atom moved. All the others leave it out.", "The hull is built from a list of measured and predicted phases of these elements, in the same method. Most of those were relaxed by a learned potential and then loosely by DFT, which in a few left the potential's cell as it was.", "A label such as Rb1 counts that element's sites, in the structure's order.", "Our list of phases has no other structure of this formula, so none was compared.", "The gap in r²SCAN+rVV10 is typically 20 to 30% too narrow, by our tests."], "values": {"formation_energy_eV_per_atom": -1.03, "energy_above_hull_meV_per_atom": 1, "cohesive_energy_eV_per_atom": 3.43, "band_gap_eV": 1.87, "gap_is_direct": false, "least_direct_gap_eV": 2.12, "density_g_per_cm3": 3.84, "volume_Å3_per_atom": 34.95, "magnetic_order": "none", "formation_energy_with_spin_orbit_eV_per_atom": -1.027, "band_gap_with_spin_orbit_eV": 1.82, "least_direct_gap_with_spin_orbit_eV": 1.98, "dimensions_of_bonding": 3, "is_polar": false, "nearest_neighbours_Å": {"Si–Se": 2.22, "Si–Te": 2.46, "Rb–Se": 3.37}, "neighbours": {"Rb1": "4 Se (1 at 3.37, 1 at 3.47 and 2 at 3.72 Å) and 3 Te (2 at 3.63 and 1 at 3.66 Å) [distorted RbSe₄Te₃ pentagonal bipyramid]", "Rb2": "5 Se (1 at 3.45, 2 at 3.66 and 2 at 3.79 Å) and 2 Te at 3.65 and 3.71 Å [2 more Se at 4.53 Å]", "Si": "3 Se (1 at 2.22 and 2 at 2.36 Å) and 1 Te at 2.46 Å [SiSe₃Te tetrahedron, angles 95 to 118°]", "Te": "1 Si at 2.46 Å and 5 Rb at 3.63 to 3.71 Å", "Se1": "2 Si at 2.36 Å (85° apart) and 4 Rb (2 at 3.72 and 2 at 3.79 Å)", "Se2": "1 Si at 2.22 Å and 5 Rb at 3.37 to 3.66 Å"}, "shortest_distances_of_other_pairs_Å": {"Si–Si": 3.18}, "lowest_mixture_of_other_formulas": [{"formula": "Rb2SiSe3", "space_group": "C2/m", "share_of_atoms": 0.5, "formation_energy_eV_per_atom": -1.146, "structure_is_by_analogy": true}, {"formula": "Rb3SiTe3", "space_group": "C2/m", "share_of_atoms": 0.233, "formation_energy_eV_per_atom": -0.982, "structure_is_by_analogy": true}, {"formula": "Rb2Si2Se5", "space_group": "C2/c", "share_of_atoms": 0.15, "formation_energy_eV_per_atom": -0.971, "structure_is_from": "the Materials Project"}, {"formula": "Rb2SiTe4", "space_group": "P2_1/c", "share_of_atoms": 0.117, "formation_energy_eV_per_atom": -0.715, "structure_is_by_analogy": true}], "energy_above_that_mixture_meV_per_atom": 1}, "structure": {"cell": {"a": 13.928, "b": 7.215, "c": 10.182, "beta": 124.95}, "sites": [["Rb", "4i", 0.0775, 0, 0.3647], ["Rb", "4i", 0.2834, 0, 0.1611], ["Si", "4i", 0.3846, 0, 0.8224], ["Te", "4i", 0.3971, 0, 0.5912], ["Se", "4g", 0, 0.2586, 0], ["Se", "4i", 0.2079, 0, 0.7742]], "relaxed_in": "r²SCAN+rVV10", "before_relaxation": {"source": "a calculated one from the Open Quantum Materials Database", "space_group": "C2/m", "cell": {"a": 14.394, "b": 7.351, "c": 10.483, "beta": 125.32}, "sites": [["Rb", "4i", 0.0804, 0, 0.374], ["Rb", "4i", 0.2967, 0, 0.1685], ["Si", "4i", 0.3846, 0, 0.8275], ["Te", "4i", 0.3919, 0, 0.5961], ["Se", "4g", 0, 0.2615, 0], ["Se", "4i", 0.2116, 0, 0.7806]]}}, "notes_on_the_results": {"notes": ["Through its 1 Te and 3 Se, Si shares an edge with 1 Si. That count leaves out Rb.", "The formation energy is relative to bcc Rb, diamond Si, trigonal Te and trigonal Se.", "The relaxed crystal is itself among the listed phases, one from OQMD.", "No moments survive from a start with parallel spins.", "The band gap is indirect, from the zone-boundary point k = (1, 0, 0) to the zone-boundary point k = (1, 0, −0.5). The least direct gap lies at a point near k = (0.89, 0, −0.34). Here k is in the reciprocal axes of the conventional cell."], "on_the_method": {"known_error": "On compounds with a large volume per atom in our tests, it missed measured formation enthalpies by 0.06 eV per atom and volumes by 1.7% on average. Its competing phases and elements may have used any of our builds. Put on one zero, their energies agreed within 0.13 meV per atom in nine of ten, but about one magnetic run in fifty ended in another state."}}, "run_times": {"relaxation_and_ground_state": ["The learned potential PET-MAD, first guess at the structure, which DFT may not use (12 atoms): 14 s on 4 vCPUs (AMD EPYC).", "r²SCAN+rVV10 single point, 2 runs (12 atoms): 15 s (18 k-points) and 35 s (30 k-points, spin-polarised) on 4 vCPUs (Intel Xeon).", "r²SCAN+rVV10 single point (12 atoms, 100 k-points): 6 s on 16 vCPUs (AMD EPYC).", "r²SCAN+rVV10 relaxation (12 atoms, 30 k-points, 7 steps): 8 s on 16 vCPUs (AMD EPYC).", "r²SCAN+rVV10 single point with band energies, 3 runs (12 atoms, 30 k-points): from 5 s (bands at 22 k-points) to 7 s (bands at 67 k-points) on 16 vCPUs (AMD EPYC), summing to 17 s.", "r²SCAN+rVV10+SOC single point with band energies (12 atoms, 18 k-points, bands at 11 k-points): 23 s on 16 vCPUs (Intel Xeon).", "Together these used 19 vCPU-minutes."]}}